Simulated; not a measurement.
{"formula": "BaCa(CO3)2", "space_group": "P321", "property": "elastic stiffness", "method": {"name": "r²SCAN, from the stresses under strains of about 1% with the atoms relaxed, at 0 K", "program": "dft", "known_error": "In our tests of r²SCAN on semiconductors and insulators without moments, the bulk modulus was typically 6% from the measured one (167 crystals), and the shear modulus 4%, mostly too high (57)."}, "notes": ["The constants are the independent ones, in Voigt's notation, with x along a and y in the plane of a and b.", "The first three moduli are a polycrystal's, as Hill's means of Reuss's and Voigt's bounds, and they give the sound speeds and the Debye temperature. The hydrostatic bulk modulus is a single crystal's, in the limit of zero pressure. The minimum conductivity is Cahill's estimate of what vibrations alone would carry in the same solid fully disordered, at high temperature, and isn't the crystal's.", "An elastically stable crystal can still have unstable vibrations.", "The remaining notes are on the crystal's structure and ground state.", "The gap in r²SCAN is typically 20 to 30% too narrow, by our tests."], "values": {"bulk_modulus_GPa": 66.0, "shear_modulus_GPa": 28.2, "young_modulus_GPa": 74.1, "poisson_ratio": 0.31, "elastically_stable": true, "elastic_constants_GPa": {"C11": 127, "C12": 62.1, "C13": 39.3, "C33": 82.0, "C44": 23.6, "C14": -3.3}, "density_g_per_cm3": 3.7, "hydrostatic_bulk_modulus_GPa": 63.4, "bulk_modulus_bounds_GPa": [63.4, 68.6], "shear_modulus_bounds_GPa": [27.5, 28.9], "universal_anisotropy_index": 0.34, "bulk_over_shear_modulus": 2.34, "young_moduli_along_x_y_z_GPa": [89.8, 89.8, 65.7], "linear_compressibilities_along_x_y_z_per_TPa": [3.44, 3.44, 8.9], "longitudinal_sound_speed_km_per_s": 5.29, "transverse_sound_speed_km_per_s": 2.76, "mean_sound_speed_km_per_s": 3.09, "debye_temperature_K": 388, "minimum_lattice_thermal_conductivity_W_per_m_K": 1.1}, "measured": ["Measured: bulk modulus 60 GPa (alstonite, earlier experiment).", "Measured: density 3.6 g/cm³ (paralstonite).", "Measured: density 3.62 g/cm³ (paralstonite, X-ray density, X-ray cell)."], "structure": {"cell": {"a": 8.69, "c": 6.125}, "sites": [["Ba", "3e", 0.3122, 0, 0], ["Ca", "3f", 0.6387, 0, 0.5], ["C", "2c", 0, 0, 0.2656], ["C", "2d", "1/3", "2/3", 0.1833], ["C", "2d", "1/3", "2/3", 0.6439], ["O", "6g", 0.0051, 0.8547, 0.2593], ["O", "6g", 0.1791, 0.6539, 0.1807], ["O", "6g", 0.1902, 0.5139, 0.6401]], "relaxed_in": "r²SCAN", "starting_structure": "a measured one from the Crystallography Open Database"}, "ground_state": {"method": "r²SCAN", "program": "dft", "energy_above_hull_meV_per_atom": 0, "magnetic_order": "none"}, "run_times": {"this_property": ["r²SCAN relaxation in a fixed cell for the elastic constants, 5 runs (30 atoms, 60 k-points): from 14 s (3 steps) to 37 s (5 steps) on 16 vCPUs (AMD EPYC), summing to 2.4 min."]}}